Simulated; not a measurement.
{"formula": "Cs2SnS14", "space_group": "P2_1/c", "property": "Mössbauer parameters", "of": {"nucleus": "119Sn"}, "method": {"name": "r²SCAN+rVV10", "program": "dft", "known_error": "In our tests its isomer shifts missed 27 measured ones by 0.12 mm/s on average, and its splittings were typically a quarter off, and too large for tin(II)."}, "notes": ["The parameters are for atoms at rest. Velocities are for the γ ray of 23.87 keV. The splitting has the sign of eQVzz, for the excited level's tabulated quadrupole moment Q of −132 mb (Stone, IAEA, INDC(NDS)-0833, 2021).", "The isomer shift is against CaSnO₃ or SnO₂, from the density at the nucleus by a straight line that is fitted to the measured shifts of 27 sites. How well it ranks similar crystals hasn't been tested.", "Spin–orbit coupling is left out, which can move the gradients at and beside Sn. In our tests it moved some heavy elements' by next to nothing, and Bi's in Bi₂Se₃ by over half.", "Where the asymmetry is near 1, the signs and Vzz's axis say little.", "The remaining notes are on the crystal's structure and ground state.", "The gap in r²SCAN+rVV10 is typically 20 to 30% too narrow, by our tests."], "values": {"sites": {"Sn": {"isomer_shift_mm_per_s": 1.61, "quadrupole_splitting_mm_per_s": 0.13, "Vzz_1e21_V_per_m2": 1.39, "asymmetry": 0.98}}}, "structure": {"cell": {"a": 6.951, "b": 18.612, "c": 15.176, "beta": 107.34}, "sites": [["Cs", "4e", 0.0581, 0.1995, 0.4771], ["Cs", "4e", 0.2942, 0.5477, 0.6657], ["Sn", "4e", 0.3713, 0.675, 0.3294], ["S", "4e", 0.0042, 0.2189, 0.2273], ["S", "4e", 0.0107, 0.6713, 0.7609], ["S", "4e", 0.0363, 0.5242, 0.1936], ["S", "4e", 0.2061, 0.5492, 0.3242], ["S", "4e", 0.2131, 0.0384, 0.6357], ["S", "4e", 0.2593, 0.6425, 0.8693], ["S", "4e", 0.2562, 0.135, 0.0984], ["S", "4e", 0.2707, 0.0867, 0.9783], ["S", "4e", 0.3136, 0.6725, 0.4915], ["S", "4e", 0.3132, 0.5301, 0.0517], ["S", "4e", 0.3987, 0.1667, 0.9191], ["S", "4e", 0.4379, 0.6826, 0.1704], ["S", "4e", 0.4504, 0.0893, 0.3645], ["S", "4e", 0.4897, 0.6926, 0.8354]], "relaxed_in": "r²SCAN+rVV10", "starting_structure": "a calculated one from the Materials Project"}, "ground_state": {"method": "r²SCAN+rVV10", "program": "dft", "energy_above_hull_meV_per_atom": 0, "magnetic_order": "none"}, "notes_on_the_results": {"notes": ["At Sn the asymmetry is so near 1 that the quadrupole splitting and Vzz have no sign.", "By Löwdin's projections, Sn's valence shell holds 1.29 s and 1.97 p electrons, of which the p orbital along the axis of Vzz holds 0.66 electrons, and the two across it 0.66 each on average. These counts move charge from anions to cations, so they compare only between sites with like neighbours, and to about 0.03 electron. In our tests an imbalance of under 0.2 electron followed the gradient poorly. In a few test crystals an s electron was worth about +3.6 mm/s of shift, and a p electron −0.4."]}, "run_times": {"this_property": ["r²SCAN+rVV10 single point with electric field gradients (68 atoms, 24 k-points): 95 s on 16 vCPUs (Intel Xeon).", "r²SCAN+rVV10 single point (68 atoms, 24 k-points): 72 s on 16 vCPUs (AMD EPYC).", "Together these used 45 vCPU-minutes."]}}